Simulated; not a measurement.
{"formula": "Sr6Si5N2", "space_group": "Pmmn", "property": "band gap", "method": {"name": "HSE06, without phonons or spin–orbit coupling", "program": "dft", "known_error": "In our tests HSE06 closed several narrow gaps, of up to 0.3 eV, and an optical one of 0.75 eV. A zero can also be false where the real crystal has a lower symmetry."}, "notes": ["The calculation keeps the crystal's symmetry, so it could miss a gap that needs orbitals or charges to order, or atoms to pair."], "structure": {"origin_choice": 2, "cell": {"a": 3.959, "b": 17.862, "c": 9.069}, "sites": [["Sr", "2a", 0.25, 0.25, 0.2506], ["Sr", "2b", 0.25, 0.75, 0.1495], ["Sr", "4e", 0.25, 0.0658, 0.8866], ["Sr", "4e", 0.25, 0.6107, 0.4655], ["Si", "2a", 0.25, 0.25, 0.5982], ["Si", "4e", 0.25, 0.058, 0.2575], ["Si", "4e", 0.25, 0.6172, 0.8491], ["N", "4e", 0.25, 0.1699, 0.7071]], "relaxed_in": "r²SCAN", "starting_structure": "a guess, made by putting other elements into another crystal's structure, and relaxing or resizing it with learned potentials"}, "values": {"band_gap_eV": 0.0}, "ground_state": {"method": "r²SCAN", "program": "dft", "energy_above_hull_meV_per_atom": 47, "band_gap_eV": 0.0, "magnetic_order": "none"}, "run_times": {"this_property": ["HSE06 single point with band energies (26 atoms, 30 k-points, bands at 9 k-points): 53 s on 32 vCPUs (Intel Xeon)."]}}